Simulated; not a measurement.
{"formula": "CuAgGa", "space_group": "P4/nmm", "property": "relaxed structure and formation energy", "method": {"name": "r²SCAN", "program": "dft", "known_error": "On alloys and other crystals with few anions or none in our tests, it missed measured formation enthalpies by 0.05 eV per atom and volumes by 1.5% on average. Its competing phases and elements may have used any of our builds. Put on one zero, their energies agreed within 0.13 meV per atom in nine of ten, but about one magnetic run in fifty ended in another state."}, "notes": ["The hull is built from a list of measured and predicted phases of these elements, in the same method. Most of those were relaxed by a learned potential and then loosely by DFT, which in a few left the potential's cell as it was.", "In our tests the cohesive energies of 22 transition metals missed by 0.4 eV per atom on average, and a compound carries its elements' errors in proportion.", "The states at the Fermi level are averaged over about 0.1 eV.", "The formation energy is relative to fcc Cu, fcc Ag and α-Ga.", "Our list of phases has no other structure of this formula, so none was compared."], "structure": {"origin_choice": 2, "cell": {"a": 2.98, "c": 9.923}, "sites": [["Cu", "2c", 0.25, 0.25, 0.0684], ["Ag", "2c", 0.25, 0.25, 0.3975], ["Ga", "2c", 0.25, 0.25, 0.7886]], "relaxed_in": "r²SCAN", "before_relaxation": {"source": "a calculated one from the Alexandria database", "space_group": "P4/nmm", "origin_choice": 2, "cell": {"a": 2.988, "c": 10.305}, "sites": [["Cu", "2c", 0.25, 0.25, 0.0697], ["Ag", "2c", 0.25, 0.25, 0.3987], ["Ga", "2c", 0.25, 0.25, 0.7854]]}}, "values": {"formation_energy_eV_per_atom": -0.009, "energy_above_hull_meV_per_atom": 68, "cohesive_energy_eV_per_atom": 3.21, "band_gap_eV": 0.0, "states_at_fermi_level_per_eV_per_atom": 0.23, "unenhanced_sommerfeld_coefficient_mJ_per_K2_per_mol_of_atoms": 0.55, "density_g_per_cm3": 9.09, "volume_Å3_per_atom": 14.69, "magnetic_order": "none", "dimensions_of_bonding": 3, "is_polar": false, "nearest_neighbours_Å": {"Cu–Cu": 2.51, "Cu–Ga": 2.54, "Ag–Ga": 2.8}, "neighbours": {"Cu": "4 Cu at 2.51 Å and 5 Ga (4 at 2.54 and 1 at 2.78 Å)", "Ag": "4 Ga at 2.80 Å and 8 Ag (4 at 2.93 and 4 at 2.98 Å)", "Ga": "5 Cu (4 at 2.54 and 1 at 2.78 Å), 4 Ag at 2.80 Å and 4 Ga at 2.98 Å"}, "shortest_distances_of_other_pairs_Å": {"Cu–Ag": 3.27}, "lowest_mixture_of_other_formulas": [{"formula": "CuGa", "space_group": "C2/m", "share_of_atoms": 0.667, "formation_energy_eV_per_atom": -0.116, "structure_is_from": "our own calculations"}, {"formula": "Ag", "share_of_atoms": 0.333}], "energy_above_that_mixture_meV_per_atom": 68}, "notes_on_the_results": {"notes": ["DFT reaches this structure both by itself and after a learned potential has taken the relaxation's first steps. No distortion of lower symmetry was looked for, except any that an order of spins or orbitals brings, so the crystal may be unstable against one.", "No lower state came from starting with parallel spins."]}, "run_times": {"relaxation_and_ground_state": ["The learned potential PET-MAD, first guess at the structure, which DFT may not use (6 atoms): 13 s on 4 vCPUs (AMD EPYC).", "r²SCAN single point, 10 runs (6 atoms): from 5 s (384 k-points, spin-polarised, light settings) to 19 s (972 k-points) on 4 vCPUs, summing to 99 s.", "r²SCAN relaxation, 3 runs (6 atoms): from 10 s (243 k-points, 5 steps) to 19 s (432 k-points, 6 steps) on 4 vCPUs (Intel Xeon), summing to 45 s.", "r²SCAN relaxation, 2 runs (6 atoms, 972 k-points): 12 s (10 steps) and 12 s (9 steps) on 16 vCPUs.", "r²SCAN single point with band energies (6 atoms, 484 k-points, bands at 241 k-points): 20 s on 4 vCPUs (Intel Xeon).", "Together these used 18 vCPU-minutes."]}}